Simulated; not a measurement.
{"formula": "Sr2IrAgC", "space_group": "P4/mmm", "property": "Bader charges", "method": {"name": "r²SCAN, with Bader's analysis of the density", "program": "our DFT code", "known_error": "In our tests on over 100 crystals, our DFT code's and VASP's mean charges of an element differed by 0.01 e in the median, and by about 0.3 e at most, in perchlorates, where our DFT code's match a calculation with all the electrons."}, "notes": ["A Bader charge is not an oxidation state: in a salt it's usually smaller, and in an alloy it also counts how the atoms share the space.", "Our own script averages the atoms' charges, and gives any maximum of the density on a bond between two like atoms of a non-metal or metalloid to those atoms.", "Electrons between the atoms, as in an electride, count as an atom's unless the density has a maximum there.", "The values leave out spin–orbit coupling."], "values": {"mean_charges_e": {"Sr": 1.4, "Ir": -0.67, "Ag": -0.91, "C": -1.22}, "mean_basin_volumes_Å3": {"Sr": 19.3, "Ir": 30.2, "Ag": 34.3, "C": 13.9}}, "structure": {"cell": {"a": 5.514, "c": 3.848}, "sites": [["Sr", "2e", 0, 0.5, 0.5], ["Ir", "1a", 0, 0, 0], ["Ag", "1c", 0.5, 0.5, 0], ["C", "1b", 0, 0, 0.5]], "relaxed_in": "r²SCAN", "starting_structure": "a calculated one from the Alexandria database"}, "ground_state": {"method": "r²SCAN", "program": "our DFT code", "energy_above_hull_meV_per_atom": 13, "magnetic_order": "none"}, "run_times": {"this_property": ["Our DFT code, r²SCAN single point with Bader charges (5 atoms, 784 k-points): 14 s on 4 vCPUs (AMD EPYC)."]}}